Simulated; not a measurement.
{"material": "amorphous Si₂N₂O", "defect": "As in place of O", "method": "These results are calculated by density functional theory, in the hybrid HSE06 unless a key names another functional. The film is modelled by 6 periodic cells, with no surface, which were chosen from 32 for a low energy, a wide gap and few dangling bonds. First the learned potential PET-MAD-S 1.6 quenched 1 from the melt at about 60 K/ps, with springs to keep hot anions from pairing; learned NEP potentials quenched 5 from the melt at about 4 K/ps and a chosen density, with springs against gas molecules, and the learned PET-MAD-S 1.6 annealed those. r²SCAN then aged each by keeping whichever of over 100 local disturbances lowered it, and r²SCAN+rVV10 relaxed it to zero stress. Plain r²SCAN then relaxed its atoms once more. Each site is a random O atom of a cell. The film only relaxes about the defect, and isn't melted or annealed with it, so an impurity that was there during growth may be bonded otherwise. Our plane-wave PAW DFT code relaxed each charge at fixed volume and spin, first in r²SCAN (500 eV) from distorted starts and from the neighbouring charges' structures, and then in HSE06 (450 eV) from the best of those, at the k-point (¼, ¼, ¼), with Γ too for the band edges. Spin–orbit coupling and zero-point motion are left out. Charged cells have Kumagai and Oba's correction, and vertical levels that of Gake et al., both in our own code, with the film's dielectric constants from perturbation theory in r²SCAN, at Γ in one to three of its cells.", "known_error": "In our tests, mostly on vacancies, H and main-group guests in oxides and nitrides, a site's thermodynamic level in HSE06 moved by 0.05 eV in VASP at the same structures (root mean square), by 0.2 in a cell four times as large, and by 0.2 with 60% more starts, which moved a mean of six sites by 0.1. Most hardly moved, and a few by 1 eV or more. Those starts moved HSE06's vertical levels by 0.4 eV, and formation energies in both HSE06 and r²SCAN by 0.2, apart from two sites in Si₃N₄. Where we compared them, HSE06's gaps of such cells lay from about 1.5 eV under measured ones (SiO₂ and AlN) to about 1 over (Nb₂O₅), so whether a level near an edge is in a real film's gap isn't settled.", "check_against_measurements": "We found no measured level of an identified defect in an amorphous nitride. In HSE06, eleven vertical levels in amorphous oxides were 0.9 eV from measured absorption, photoemission and detrapping energies (root mean square), which misses our bar of 0.6, though an absorption also has the attraction that these leave out. The error in a change was 1.2 eV, against 2.1 for predicting none. HSE06's thermodynamic levels in two silicate glasses failed against redox potentials in melts: under 80% of pairs were in order, and changes were worse than predicting none. A melt compensates each charge and these cells don't, and the errors follow the defect's charge, by about 1 eV for each unit.", "definitions": "A level is the Fermi level at which two relaxed charges are equal in energy, whatever barrier lies between them. A vertical level keeps the atoms of its first charge, and has no attraction between electron and hole. Each method's edges are its own highest filled and lowest empty levels of the same cell with nothing added. They can be tail states, and they and the film's own traps can lie on the miscoordinated atoms that a fast quench leaves. U is the level at which a charge gains an electron less that at which it loses one. It is given only at sites where every carrier is on or beside the defect, so its mean needn't be the difference of the mean levels. A carrier counts as spread if under about half of it lies in a sphere of 15 atoms' volume. So small a cell can't hold a shallow, hydrogen-like state. A state with no unpaired electron is spin-restricted. Each method has its own state of each charge, which is the lowest that it found, except that one with a spread carrier has to be 0.7 eV lower to count, and one with a carrier trapped elsewhere 0.5 eV. Charges that weren't tried can be lower, as the film itself can trap further carriers. A bond is any contact within 0.45 Å of the covalent radii's sum that no third atom bridges at over 80°. Formation energies have the Fermi level at the method's own valence edge, and exchange atoms with black As and O₂ molecules. They leave out what the glass itself gained, where undoing the defect shows a gain. An atom's spin or share is that in its Voronoi cell.", "charges_tried": ["+1", "0", "−1"], "site": "1 of 6", "place_angstrom": [0.76, 0.7, 2.84], "bonds_of_the_O_that_was_there_in_r2scan": "Si at 1.67, Si at 1.67 Å", "the_host_cells_atoms_by_number_of_bonds_in_r2scan": {"N": {"3": 44}, "O": {"2": 22}, "Si": {"4": 44}}, "structure_before_relaxing_made_from_the_r2scan_host": {"lattice_angstrom": [[11.022, -0.137, 0.061], [-0.137, 10.921, 0.035], [0.061, 0.035, 10.791]], "positions_angstrom": {"N1": [3.45, 0.89, 3.95], "N2": [7.99, 3.3, 9.17], "N3": [1.53, 9.65, 4.34], "N4": [6.12, 5.06, 7.89], "N5": [3.49, 0.44, 9.02], "N6": [10.26, 2.83, 3.14], "N7": [5.55, 7.4, 6.23], "N8": [6.37, 1.04, 4.39], "N9": [5.03, 4.61, 10.49], "N10": [3.64, 9.05, 10.58], "N11": [4.93, 0.68, 6.58], "N12": [4.88, 2.7, 8.5], "N13": [4.54, 2.79, 2.05], "N14": [6.62, 2.12, 0.44], "N15": [1.38, 8.79, 1.58], "N16": [0.16, 9.2, 6.72], "N17": [6.08, 4.74, 2.17], "N18": [4.64, 6.94, 9.14], "N19": [0.5, 1.02, 10.42], "N20": [4.67, 9.4, 4.94], "N21": [1.73, 7.89, 9.53], "N22": [10.86, 1.03, 7.78], "N23": [0.22, 6.28, 5.93], "N24": [6.95, 2.76, 6.6], "N25": [2.53, 2.38, 7.16], "N26": [7.3, 9.43, 4.46], "N27": [10.36, 9.59, 9.31], "N28": [8.84, 5.11, 7.34], "N29": [10.56, 7.89, 3.03], "N30": [3.05, 0.75, 0.91], "N31": [2.53, 7.8, 6.18], "N32": [8.3, 6.75, 2.13], "N33": [10.37, 7.36, 0.24], "N34": [9.1, 0.98, 10.05], "N35": [9.21, 7.87, 5.26], "N36": [0.75, 1.43, 5.12], "N37": [8.6, 5.72, 10.04], "N38": [2.05, 6.96, 3.7], "N39": [0.64, 3.85, 7.04], "N40": [9.26, 0.19, 4.24], "N41": [9.79, 4.44, 0.94], "N42": [3.1, 6.57, 0.95], "N43": [4.09, 9.12, 7.78], "N44": [10.11, 7.2, 8.21], "O45": [8.88, 10.09, 6.84], "O46": [9.87, 9.85, 1.2], "O47": [10.54, 3.34, 9.5], "O48": [2.37, 10.61, 6.56], "O49": [6.84, 0.93, 8.58], "O50": [6.06, 7.17, 3.55], "O51": [3.49, 4.93, 3.18], "O52": [5.25, 3.57, 4.64], "O53": [3.29, 4.76, 8.22], "O54": [2.64, 5.07, 5.75], "O55": [0.96, 5.16, 2.22], "O56": [7.74, 3.3, 3.99], "O57": [2.48, 2.73, 9.91], "O58": [1.22, 2.88, 1.32], "O59": [7.61, 0.08, 2.02], "O60": [5.17, 0.2, 2.26], "O61": [9.73, 3.52, 5.61], "O62": [5.55, 10.76, 10.72], "O63": [5.86, 6.99, 0.84], "O64": [9.43, 5.41, 3.97], "O65": [7.38, 7.38, 8.23], "Si66": [5.92, 6.76, 7.84], "Si67": [9.25, 3.81, 4.11], "Si68": [10.39, 4.69, 6.56], "Si69": [5.65, 3.52, 0.91], "Si70": [5.9, 1.73, 7.52], "Si71": [6.59, 2.67, 4.93], "Si72": [6.59, 6.4, 2.18], "Si73": [6.31, 0.56, 1.16], "Si74": [4.82, 4.06, 3.15], "Si75": [1.79, 0.45, 4.12], "Si76": [10.37, 7.54, 6.53], "Si77": [-0.01, 8.1, 9.4], "Si78": [3.89, 10.71, 10.58], "Si79": [7.62, 0.06, 3.66], "Si80": [3.29, 2.1, 8.67], "Si81": [8.79, 9.6, 5.28], "Si82": [3.92, 1.23, 2.32], "Si83": [9.26, 6.14, 0.75], "Si84": [4.81, 4.37, 8.78], "Si85": [4.87, 0.24, 4.88], "Si86": [9.22, 4.12, 10.12], "Si87": [6.03, 8.3, 4.73], "Si88": [10.08, 10.69, 10.61], "Si89": [1.87, 6.44, 5.35], "Si90": [4.15, 8.36, 6.25], "Si91": [1.65, 9.28, 5.99], "Si92": [9.28, 7.0, 3.66], "Si93": [0.86, 2.12, 6.69], "Si94": [7.5, 4.04, 7.65], "Si95": [10.61, 1.26, 3.86], "Si96": [2.34, 4.12, 7.06], "Si97": [3.67, 10.72, 7.55], "Si98": [4.69, 6.29, 10.82], "Si99": [10.53, 1.73, 9.34], "Si100": [10.69, 8.48, 1.47], "Si101": [2.33, 8.04, 0.41], "Si102": [8.66, 6.42, 8.5], "Si103": [7.6, 1.76, 9.76], "Si104": [0.05, 3.86, 1.82], "Si105": [10.28, 10.24, 7.7], "Si106": [1.23, 8.39, 3.25], "Si107": [1.76, 1.75, 0.3], "Si108": [2.42, 5.86, 2.42], "Si109": [3.47, 8.23, 9.07], "As110": [0.76, 0.7, 2.84]}}, "gap_in_hse06_ev": 5.14, "gap_in_r2scan_ev": 4.16, "levels": [{"charges": "+1/0", "above_valence_edge_in_hse06_ev": 2.06, "below_conduction_edge_in_hse06_ev": 3.07, "above_valence_edge_in_r2scan_ev": 1.31}, {"charges": "0/−1", "above_valence_edge_in_hse06_ev": 2.81, "below_conduction_edge_in_hse06_ev": 2.33, "above_valence_edge_in_r2scan_ev": 2.17}], "vertical_levels": [{"from_charge": "+1", "to_charge": "0", "above_valence_edge_in_hse06_ev": 3.81, "below_conduction_edge_in_hse06_ev": 1.33}, {"from_charge": "0", "to_charge": "+1", "above_valence_edge_in_hse06_ev": 0.79, "below_conduction_edge_in_hse06_ev": 4.35}, {"from_charge": "0", "to_charge": "−1", "above_valence_edge_in_hse06_ev": 3.87, "below_conduction_edge_in_hse06_ev": 1.27}, {"from_charge": "−1", "to_charge": "0", "above_valence_edge_in_hse06_ev": 1.8, "below_conduction_edge_in_hse06_ev": 3.34}], "u_by_charge_in_hse06_ev": {"0": 0.75}, "states_in_hse06": [{"charge": "+1", "unpaired_electrons": 0, "carriers": "on or beside the defect", "lowest_of_the_charges_tried_at_fermi_levels": "below 2.06 eV", "formation_energy_in_r2scan_ev": 6.42, "correction_included_in_hse06_ev": 0.44, "bonds_of_the_added_As": "O at 2.08, Si at 2.27, Si at 2.29 Å", "new_bonds_between_anions": ["O58–As110 at 2.08 Å"], "unpaired_electrons_tried_in_either_method": [0, 2], "starts": {"HSE06": 1, "r²SCAN": 12}, "largest_force_ev_per_angstrom": 0.012, "relaxed_positions_of_atoms_that_moved_over_0.15_angstrom": {"N40": [9.2, 0.23, 4.4], "O46": [9.77, 9.74, 1.08], "O55": [1.13, 4.93, 2.08], "O58": [1.07, 2.48, 1.49], "Si75": [1.92, 0.53, 4.22], "Si95": [10.48, 1.35, 4.04], "Si107": [1.81, 1.65, 0.2], "As110": [0.68, 0.6, 2.29]}}, {"charge": "0", "unpaired_electrons": 1, "carriers": "on or beside the defect", "lowest_of_the_charges_tried_at_fermi_levels": "above 2.06 eV and below 2.81 eV", "formation_energy_in_r2scan_ev": 7.73, "bonds_of_the_added_As": "Si at 2.23, Si at 2.24, Si at 2.62 Å", "atoms_with_most_spin": [{"atom": "As110", "spin": 0.61}], "unpaired_electrons_tried_in_either_method": [1], "starts": {"HSE06": 1, "r²SCAN": 12}, "largest_force_ev_per_angstrom": 0.027, "relaxed_positions_of_atoms_that_moved_over_0.15_angstrom": {"N40": [9.18, 0.25, 4.39], "O46": [9.76, 9.75, 1.06], "As110": [0.69, 0.46, 2.29]}}, {"charge": "−1", "unpaired_electrons": 0, "lowest_of_the_charges_tried_at_fermi_levels": "above 2.81 eV", "formation_energy_in_r2scan_ev": 9.9, "correction_included_in_hse06_ev": 0.08, "bonds_of_the_added_As": "Si at 2.20, Si at 2.21, Si at 2.42 Å", "unpaired_electrons_tried_in_either_method": [0], "starts": {"HSE06": 1, "r²SCAN": 8}, "largest_force_ev_per_angstrom": 0.019, "relaxed_positions_of_atoms_that_moved_over_0.15_angstrom": {"O46": [9.71, 9.74, 1.02], "O58": [1.12, 3.1, 1.06], "As110": [0.76, 0.46, 2.25]}}]}